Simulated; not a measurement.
{"formula": "MgSe2O5", "space_group": "Pbcn", "property": "point defect", "of": {"defect": "Li on Mg's site"}, "method": {"name": "DD-RSH-CAM supercell at one k-point, with the atoms held where r²SCAN left them after a search in PBEsol, and corrected for its size", "program": "VASP 6.6.1, with our DFT code for the band gap and the permittivities, and pydefect 0.10.1 for the correction", "known_error": "Four deep acceptors' levels were 0.4 to 1.2 eV deeper than measured."}, "notes": ["Charges from +1 to −1 were calculated, in a supercell of 128 atoms whose images lie 12.4 Å apart. There, at one mean-value k-point, away from Γ, VASP relaxed nine defect structures with PBEsol, and then, with r²SCAN, the best at each charge that the defect held. A relaxation stops, often at its first step in the second functional, once it is predicted to gain under 4 meV more in the first or 8 meV in the second, and that gain is counted. One that runs out of steps may have up to 50 meV left. The size correction (after Kumagai and Oba) uses a static permittivity of 6.8 to 11.4 by axis.", "The remaining notes are on the crystal's structure and ground state.", "The gap in r²SCAN is typically 20 to 30% too narrow, by our tests."], "caution": "Some of these results are doubtful; see the notes after them.", "values": {"stable_charges": null, "transition_levels": null}, "structure": {"cell": {"a": 6.825, "b": 10.39, "c": 6.044}, "sites": [["Mg", "4c", 0, 0.0601, 0.25], ["Se", "8d", 0.1329, 0.3456, 0.0304], ["O", "4c", 0, 0.4315, 0.25], ["O", "8d", 0.1576, 0.0679, 0.5477], ["O", "8d", 0.1912, 0.2086, 0.1572]], "relaxed_in": "r²SCAN", "starting_structure": "a calculated one from the Materials Project"}, "ground_state": {"method": "r²SCAN", "program": "our DFT code", "energy_above_hull_meV_per_atom": 0, "magnetic_order": "none"}, "notes_on_the_results": {"notes": ["VASP then ran DD-RSH-CAM on three of the defect's structures and on the perfect cell, with the atoms held. Those are the states that were stable in r²SCAN or might become so, and the hybrid hasn't tested any other charge. The valence-band top is the perfect cell's highest level, moved by r²SCAN's step from its k-point to the true top, and the gap of 5.8 eV is DD-RSH-CAM's by our DFT code. DD-RSH-CAM's share of exact exchange falls from 100% at short range to 29% at long range, which is the inverse of the crystal's electronic permittivity, and is half way between at 0.4 Å.", "Its levels in DD-RSH-CAM aren't settled, since at a charge of 0 a carrier has a wide orbital, which in so small a cell gains up to 0.4 eV too much by exchange with itself.", "Counting from the valence-band top, the study from r²SCAN's energies, in HSE06's gap of 4.4 eV, has (0/−1) not settled.", "These further numbers aren't settled. By DD-RSH-CAM's own states, at +1, 0 and −1, (0/−1) lies 0.71 eV above the valence-band top. The energy of a hole in a wide orbital depends on the cell. At its one k-point, the perfect crystal's highest filled level lies 0.17 eV below the valence-band top, and the hole gains up to 0.42 eV by exchange with itself."]}, "run_times": {"this_property": ["Our DFT code, r²SCAN DFPT permittivity and Born charges with their ground state (32 atoms, 24 k-points, further k-points of its own for the field's response): 32 s on 16 vCPUs (AMD EPYC).", "Our DFT code, RPA@r²SCAN dielectric matrix at one q-point with its ground state (32 atoms, 2 k-points, 1,788 empty bands, 150 eV screening cutoff): 86 s on 16 vCPUs (AMD EPYC).", "Our DFT code, DD-RSH-CAM single point (32 atoms, 18 k-points): 2.7 min on 16 vCPUs (AMD EPYC).", "Our DFT code, DD-RSH-CAM's screened stand-in single point with band energies (32 atoms, 18 k-points, bands at 1 k-point): 2.6 min on 16 vCPUs (AMD EPYC).", "Our DFT code, r²SCAN single point (32 atoms, 24 k-points): 16 s on 4 vCPUs (AMD EPYC).", "Our DFT code, HSE06 single point with band energies (32 atoms, 18 k-points, bands at 1 k-point): 92 s on 16 vCPUs (AMD EPYC).", "Our DFT code, r²SCAN single point with band energies (32 atoms, 75 k-points, bands at 4 k-points): 11 s on 16 vCPUs (AMD EPYC).", "Our DFT code, r²SCAN DFPT Γ-point phonons, permittivity and Born charges with their ground state (32 atoms, 24 k-points, further k-points of its own for the field's response): 2.1 min on 16 vCPUs (AMD EPYC).", "pydefect, finite-size charge corrections, 16 runs: 2 to 3 s each on 4 vCPUs (AMD EPYC), summing to 40 s.", "Its runs, timed or not, include those on the perfect crystal, and the semilocal search for the defect's structures."]}}